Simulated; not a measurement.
{"defect": "interstitial H", "place": "0.4 Å into the monolayer WSe₂ from interface 2, monolayer WSe₂ over amorphous Al₂O₃", "stack": "amorphous Al₂O₃ on monolayer WSe₂", "series": ["interstitial H in a stack of amorphous Al₂O₃ on monolayer WSe₂, by its depth at interface 2, monolayer WSe₂ over amorphous Al₂O₃"], "model": "The clean cell has 220 atoms and is 13.2 × 11.4 Å in the plane. It repeats 6 Å of monolayer WSe₂ and 13 Å of amorphous Al₂O₃, with no vacuum. The periodic stack alternates unstrained monolayer WSe₂ with amorphous Al₂O₃, whose outermost O atoms are 11 Å apart, across van der Waals gaps. The oxide's faces have 2.7 H atoms per nm², in six hydroxyl groups and one water molecule that is bound to Al. The oxide was melted and quenched alone, between flat walls, on the learned potential NEP89, and then annealed on the learned potential PET-MAD, while a restraint kept the film from polarising along the normal. This one was chosen from 8 that r²SCAN+rVV10 relaxed, by their energies, gaps, built-in fields and odd coordinations. r²SCAN+rVV10 aged it by keeping whichever of 126 local disturbances lowered it, and relaxed its atoms and its period. It is one model of many possible local structures.", "method": "Plane-wave PAW DFT in our DFT code, with waves that fade out about a cutoff of 510 eV and end at 561, the one k-point (¼, ¼, ¼) and 0.01 eV of Gaussian smearing. The meta-GGA r²SCAN and the screened hybrid HSE06 each relaxed all the atoms, at a fixed lattice. In this stack r²SCAN has rVV10 and HSE06 has D3(BJ), and the others have no dispersion. In the model that corrects for periodic images, the sheet has its bulk crystal's permittivities over one layer's spacing, and a further 0.6 Å of vacuum, with smoothed edges, parts it from the insulator on each side. That width was fitted to the far atoms' potentials in 58 charged states of such stacks with glasses, and in five with h-BN. The learned potential PET-MAD, which knows no charge, relaxed 78 starts near this site and proposed 32 forms. Rough neutral single points, and then the relaxed states' orbitals, suggested which charges could be stable with the Fermi level between about -1.6 and 3.2 eV on HSE06's scale below. No charge past ±4 was tried, nor past ±2 in a cell that differs from the clean one only by an O atom or an added H. r²SCAN relaxed the likeliest forms, and some that were built by rule, with the charge +1, 0 or −1. In each charge that it held, it also relaxed any new form among the lowest two that another learned potential found from those forms and 32 or more distortions. That search had two rounds, whose starts and forms are counted together, repeats included. The second had more and other distortions, and handed up to twice as many forms to r²SCAN. HSE06 relaxed the lowest of them and further starts, with the charge +1, 0 or −1. Each charge's lowest state was then solved again, in every functional, with a free spin and a search for lower electronic states. A charge counts only if it stays at the defect. Its periodic images are removed by this study's own solution of Komsa and Pasquarello's model, with a Gaussian charge and a fitted dipole between layers of calculated permittivity, lined up at the far atoms. As a check, HSE06 relaxed each state again in a cell of twice the area, without that search. A layer's band edges are calculated apart, in the same functional on a k-mesh, and lined up by the potential at its inner atoms. They are the bulk material's, and lack a thin layer's confinement, though a monolayer's are those of the lone sheet. A crystal's have r²SCAN's shift from spin–orbit coupling, which nothing else has, and a glass's lie in the tails of its bands. No energy has vibrations or temperature.", "known_errors": "Against 10 measured levels of dangling bonds at Si and SiC under SiO₂, HSE06 was 0.58 eV off on average (28% of the gap). That failed our check, as it did no better between like cases than predicting no change. On Si its +1/0 levels were on average 0.31 eV too low (28%), and its 0/−1 levels 0.13 eV too high (12%). On SiC those of a C adatom over a second-layer C, which may not be the measured centre, were 2.01 eV too high (62%). Against 46 measured levels of main-group defects in bulk crystals, placed in the middle of such stacks' channels, HSE06 gave a value for 43, and was 0.13 eV off on average (7% of the gap). That missed our marks, but beat predicting no change between like cases. Against 24 measured levels of transition metals placed likewise, HSE06 was 0.18 eV off on average (13% of the gap). That passed our check. Against 9 measured levels in insulators, which are less surely assigned, HSE06 gave a value for 7, and was 0.54 eV off on average (8% of the insulator's calculated gap), mostly too low. That missed our marks, but beat predicting no change between like cases. Against 36 measured valence offsets at insulators, HSE06 was 0.73 eV off on average (36% of their size), mostly too low. That missed our marks, but beat predicting no change between like cases. HSE06's isotropic hyperfine couplings were a median of 22% from 9 measured ones. That missed our marks, but beat predicting no change between like cases. A 4×4 k-mesh moved r²SCAN's formation energies of seven defects by up to 0.03 eV (about 1%) in a stack on Si that is 12 Å wide, and a Si vacancy's by 0.18 eV (about 5%) in one of 11 Å. The search for forms had one round unless the method says two, and it can miss a lower one, above all in a glass. After one round, a harder search put some charge over 0.1 eV lower in r²SCAN in 18 of 70 random defects, by 0.55 eV on average (19% of those formation energies) and up to 1.3. After two, a third round did so in 8 of 50 others, by 0.47 eV on average (23% of those formation energies) and up to 1.0. A state with fewer than two unpaired electrons had our DFT code's light search for lower electronic states, and its standard one lowered none of 180 such states. In 139 defects, VASP's r²SCAN levels on the same structures differed by 0.02 eV on average (0.8% of the first layer's HSE06 gap).", "notes": ["In charge +1 it lies 1.6 Å into the amorphous Al₂O₃ from interface 2, monolayer WSe₂ over amorphous Al₂O₃.", "In charge −1 it lies 2.5 Å into the amorphous Al₂O₃ from interface 2, monolayer WSe₂ over amorphous Al₂O₃.", "At a level outside the gap of monolayer WSe₂, one of the two charges would in time give its carrier to those bands. It stays at the defect here, since this thin cell's gap is wider or its own atoms hold it."], "conventions": "Edges, levels and orbitals count from each functional's own valence edge of monolayer WSe₂, where that layer comes nearest to the defect. A formation energy has the Fermi level there, and exchanges atoms with H₂ molecules. Atoms keep their numbers in the clean stack. The near atoms' places count from the defect's centre, with z across the layers. Each is at its periodic image nearest that, so a bond may cross the cell's edge. An IAO charge is an atom's charge in our DFT code's intrinsic atomic orbitals. A distortion leaves out any shift of the whole sheet against the film.", "band_edges_eV": {"HSE06": {"monolayer WSe₂": {"valence": 0.0, "conduction": 1.75}, "amorphous Al₂O₃": {"valence": -2.2, "conduction": 3.24}}, "HISS": {"monolayer WSe₂": {"valence": 0.0, "conduction": 1.82}, "amorphous Al₂O₃": {"valence": -2.79, "conduction": 3.71}}, "TASK": {"monolayer WSe₂": {"valence": 0.0, "conduction": 1.49}, "amorphous Al₂O₃": {"valence": -1.66, "conduction": 4.46}}, "r²SCAN": {"monolayer WSe₂": {"valence": 0.0, "conduction": 1.41}, "amorphous Al₂O₃": {"valence": -1.53, "conduction": 2.77}}}, "lowest held charges as the Fermi level rises through the gap of monolayer WSe₂": {"HSE06": ["+1", "−1"], "HISS": ["+1", "−1"], "TASK": ["+1", "−1"], "r²SCAN": ["+1", "−1"]}, "charge_transition_levels": [{"charges": "+1/0", "eV": {"HSE06": 2.54, "r²SCAN": 2.2}, "against monolayer WSe₂": {"over the conduction edge": ["HSE06", "r²SCAN"]}, "in_HSE06": {"both_charges_can_be_the_lowest": false, "mass_weighted_distortion_angstrom_root_u": 6.4, "note": "The two charges differ in their bonds, so the distortion and any relaxation energy include that rebonding, which may have a barrier.", "from the edges of monolayer WSe₂, eV": {"over_valence": 2.54, "under_conduction": -0.79}, "from the edges of amorphous Al₂O₃, eV": {"over_valence": 4.74, "under_conduction": 0.7}, "at the fixed atoms of charge 0": {"vertical_level_eV": 0.19, "relaxation_energy_eV": 2.35}, "eV in a cell of twice the area": 2.52}}, {"charges": "+1/−1", "eV": {"HSE06": 1.3, "HISS": 1.44, "TASK": 1.05, "r²SCAN": 1.01}, "against monolayer WSe₂": {"in the gap": ["HSE06", "HISS", "TASK", "r²SCAN"]}, "in_HSE06": {"both_charges_can_be_the_lowest": true, "mass_weighted_distortion_angstrom_root_u": 8.9, "note": "The two charges differ in their bonds, so the distortion and any relaxation energy include that rebonding, which may have a barrier.", "from the edges of monolayer WSe₂, eV": {"over_valence": 1.3, "under_conduction": 0.45}, "from the edges of amorphous Al₂O₃, eV": {"over_valence": 3.49, "under_conduction": 1.94}, "eV in a cell of twice the area": 1.25}}, {"charges": "0/−1", "eV": {"HSE06": 0.05, "r²SCAN": -0.18}, "against monolayer WSe₂": {"in the gap": ["HSE06"], "under the valence edge": ["r²SCAN"]}, "in_HSE06": {"both_charges_can_be_the_lowest": false, "mass_weighted_distortion_angstrom_root_u": 7.0, "note": "The two charges differ in their bonds, so the distortion and any relaxation energy include that rebonding, which may have a barrier.", "from the edges of monolayer WSe₂, eV": {"over_valence": 0.05, "under_conduction": 1.7}, "from the edges of amorphous Al₂O₃, eV": {"over_valence": 2.25, "under_conduction": 3.19}, "at the fixed atoms of charge 0": {"vertical_level_eV": 1.43, "relaxation_energy_eV": 1.38}, "eV in a cell of twice the area": -0.01}}], "U = E(q+1) + E(q−1) − 2E(q), in eV, by q": {"0": {"HSE06": -2.49, "r²SCAN": -2.38}}, "charge_states": [{"charge": "+1", "formation_energy_eV": {"HSE06": -0.66, "HISS": -0.7, "r²SCAN": -0.31}, "in_HSE06": {"net_spin_moment_mu_B": 0, "atoms": [{"atom": "H221", "bonds_angstrom": {"O125": 0.963}, "iao_charge": 0.42}, {"atom": "Al84", "bonds_angstrom": {"O160": 1.753, "O206": 1.757, "O123": 1.773, "O113": 1.801}, "bond_angles_degrees": [93.8, 97.3, 105.8, 116.9, 117.5, 122.7], "iao_charge": 1.34, "iao_charge_in_the_clean_stack": 1.33}, {"atom": "O125", "bonds_angstrom": {"H221": 0.963, "Al79": 1.806, "Al52": 1.897}, "bond_angles_degrees": [111.8, 113.0, 132.0], "iao_charge": -0.77, "iao_charge_in_the_clean_stack": -0.92}], "new_bonds_angstrom": {"O125–H221": 0.96}, "broken_bonds_angstrom": {"Al84–O125": 2.63}, "largest_move_of_a_host_atom_angstrom": {"within 5 Å": 0.94, "beyond": 0.17}, "included_correction_for_periodic_images_eV": 0.13, "near_atoms_angstrom": {"Se37": [1.18, -0.69, 1.22], "Se40": [-0.48, 2.19, 1.19], "Se25": [-2.13, -0.7, 1.19], "W45": [1.16, 1.23, 2.85], "W35": [-0.48, -1.62, 2.87], "O212": [-2.41, 0.38, -2.41], "O113": [1.57, -1.13, -3.03], "O206": [0.97, 1.93, -2.92], "W38": [-2.14, 1.22, 2.83], "Se22": [-0.48, -3.54, 1.23], "Se47": [2.83, 2.19, 1.22], "H221": [3.09, 0.86, -2.01], "O131": [-1.35, -2.43, -2.79], "Al84": [1.04, 0.41, -3.8], "Al62": [-1.88, -0.83, -3.45], "Al99": [0.44, -2.51, -3.22], "O123": [-0.48, -0.27, -4.39], "O125": [3.48, 0.57, -2.84], "Al52": [3.45, -1.32, -3.05], "O160": [1.74, 0.79, -5.36], "Al79": [4.53, 1.85, -3.57]}}, "change of HSE06's formation energy in a cell of twice the area, eV": 0.03, "higher_forms_without_the_electronic_search": {"r²SCAN": [{"eV_higher": 0.03, "net_spin_moment_mu_B": 0, "new_bonds_angstrom": {"Al79–O207": 1.97, "O125–H221": 0.97}, "broken_bonds_angstrom": {"Al84–O125": 2.35, "Al103–O207": 3.06}}, {"eV_higher": 0.3, "net_spin_moment_mu_B": 0, "new_bonds_angstrom": {"Al68–O122": 2.24, "O206–H221": 0.97}, "broken_bonds_angstrom": {"Al76–O206": 2.87}}, {"eV_higher": 0.4, "net_spin_moment_mu_B": 0, "new_bonds_angstrom": {"O113–H221": 0.97}, "broken_bonds_angstrom": {"Al52–O113": 2.56}}, {"eV_higher": 1.51, "net_spin_moment_mu_B": 0, "new_bonds_angstrom": {"Se37–H221": 1.49}}, {"eV_higher": 1.55, "net_spin_moment_mu_B": 0, "new_bonds_angstrom": {"Se47–H221": 1.49}}]}}, {"charge": "0", "formation_energy_eV": {"HSE06": 1.88, "r²SCAN": 1.89}, "in_HSE06": {"net_spin_moment_mu_B": 1, "atoms": [{"atom": "H221", "bonds_angstrom": {"Se37": 1.549}, "iao_charge": -0.01}, {"atom": "W42", "bonds_angstrom": {"Se36": 2.489, "Se43": 2.505, "Se33": 2.506, "Se34": 2.516, "Se44": 2.52, "Se37": 2.824}, "iao_charge": 0.32, "iao_charge_in_the_clean_stack": 0.32}], "new_bonds_angstrom": {"Se37–H221": 1.55}, "largest_move_of_a_host_atom_angstrom": {"within 5 Å": 0.2, "beyond": 0.06}, "hirshfeld_spins": {"W42": 0.6, "H221": 0.12, "Se37": 0.1}, "hyperfine_couplings_MHz": [{"atom": "Se37", "isotope": "Se-77", "isotropic": 963.1, "principal_values": [889.5, 989.4, 1010.4]}, {"atom": "H221", "isotope": "H-1", "isotropic": 327.8, "principal_values": [325.2, 329.0, 329.2]}, {"atom": "W42", "isotope": "W-183", "isotropic": 30.6, "principal_values": [-5.5, 32.4, 64.9]}, {"atom": "W23", "isotope": "W-183", "isotropic": -3.6, "principal_values": [-5.4, -3.0, -2.4]}], "localised_orbitals": [{"eV": 0.15, "spin": "up", "filling": 1.0, "share_on_the_near_atoms": 0.3, "largest_shares": {"W42": 0.34, "H221": 0.12, "Se37": 0.09}}, {"eV": 1.46, "spin": "down", "filling": 0.0, "share_on_the_near_atoms": 0.36, "largest_shares": {"W42": 0.24, "H221": 0.12, "Se37": 0.08, "W35": 0.04}}], "included_correction_for_periodic_images_eV": 0.0, "near_atoms_angstrom": {"H221": [0.0, 0.0, 0.0], "Se37": [1.02, -0.59, 1.01], "Se25": [-2.23, -0.65, 1.15], "Se40": [-0.57, 2.26, 1.14], "W45": [1.08, 1.28, 2.77], "W35": [-0.55, -1.57, 2.78], "O212": [-2.41, 0.4, -2.39], "O113": [1.59, -1.24, -2.86], "O206": [1.0, 2.0, -2.91], "Se22": [-0.55, -3.51, 1.18], "Se47": [2.77, 2.25, 1.17], "W38": [-2.21, 1.27, 2.78], "O131": [-1.32, -2.42, -2.75], "Al62": [-1.77, -0.79, -3.4], "Al84": [1.39, 0.42, -3.65], "Al99": [0.45, -2.52, -3.19], "O123": [-0.33, -0.28, -4.29], "W42": [2.79, -1.6, 2.96], "Se34": [2.76, -3.45, 1.26], "Se44": [4.38, -0.63, 1.27], "Se36": [1.07, -0.6, 4.46], "Se33": [2.73, -3.51, 4.58], "Se43": [4.41, -0.58, 4.58]}}, "change of HSE06's formation energy in a cell of twice the area, eV": 0.0, "higher_forms_without_the_electronic_search": {"HSE06": [{"eV_higher": 0.17, "net_spin_moment_mu_B": 1}], "r²SCAN": [{"eV_higher": 0.04, "net_spin_moment_mu_B": 1}]}}, {"charge": "−1", "formation_energy_eV": {"HSE06": 1.93, "HISS": 2.18, "r²SCAN": 1.71}, "in_HSE06": {"net_spin_moment_mu_B": 0, "atoms": [{"atom": "H221", "bonds_angstrom": {"Al71": 1.653, "Al89": 1.853}, "bond_angles_degrees": [103.7], "iao_charge": -0.27}, {"atom": "Al100", "bonds_angstrom": {"O177": 1.767, "O158": 1.791, "O160": 1.838, "O169": 1.861}, "bond_angles_degrees": [88.9, 93.7, 105.4, 110.1, 115.8, 141.5], "iao_charge": 1.38, "iao_charge_in_the_clean_stack": 1.34}, {"atom": "O142", "bonds_angstrom": {"Al50": 1.787, "Al49": 1.798, "Al94": 1.906}, "bond_angles_degrees": [94.6, 123.7, 124.0], "iao_charge": -0.9, "iao_charge_in_the_clean_stack": -0.87}], "new_bonds_angstrom": {"Al71–H221": 1.65, "Al89–H221": 1.85}, "broken_bonds_angstrom": {"Al100–O142": 2.63}, "largest_move_of_a_host_atom_angstrom": {"within 5 Å": 0.78, "beyond": 0.24}, "localised_orbitals": [{"eV": -1.48, "spin": "both", "filling": 1.0, "share_on_the_near_atoms": 0.85, "largest_shares": {"H221": 0.3, "O212": 0.3, "O123": 0.06, "O127": 0.06}}], "included_correction_for_periodic_images_eV": 0.12, "near_atoms_angstrom": {"Se37": [1.14, -0.49, 1.15], "Se25": [-2.17, -0.5, 1.13], "Se40": [-0.52, 2.38, 1.12], "W35": [-0.52, -1.43, 2.8], "W45": [1.12, 1.42, 2.78], "H221": [-1.29, 1.24, -2.92], "O113": [1.61, -1.32, -2.79], "Se22": [-0.52, -3.34, 1.16], "O206": [1.06, 1.96, -2.89], "W38": [-2.17, 1.42, 2.77], "Al84": [1.39, 0.34, -3.54], "Se47": [2.79, 2.38, 1.15], "O131": [-1.39, -2.46, -2.7], "O212": [-3.1, -0.01, -2.43], "Al62": [-1.93, -0.83, -3.35], "Al99": [0.36, -2.49, -3.22], "Al71": [-0.56, 2.71, -3.13], "O123": [-0.35, -0.5, -4.17], "Al89": [-3.1, 1.64, -2.97], "O160": [1.61, 0.7, -5.3], "O169": [-0.66, 2.69, -5.02], "O177": [1.73, 3.55, -5.0], "Al100": [0.91, 2.28, -5.92], "O158": [0.72, 1.67, -7.59], "O142": [3.04, 2.89, -7.35], "Al49": [4.69, 2.74, -6.65], "Al50": [2.35, 1.73, -8.52], "Al94": [2.41, 4.43, -8.26]}}, "change of HSE06's formation energy in a cell of twice the area, eV": -0.05, "higher_forms_without_the_electronic_search": {"r²SCAN": [{"eV_higher": 0.04, "net_spin_moment_mu_B": 0, "new_bonds_angstrom": {"Al76–H221": 1.63, "Al77–O186": 2.14}, "broken_bonds_angstrom": {"Al95–O138": 2.44}}, {"eV_higher": 0.43, "net_spin_moment_mu_B": 0, "new_bonds_angstrom": {"Al68–O122": 2.11, "Al88–O153": 1.94, "Al99–H221": 1.74}, "broken_bonds_angstrom": {"Al88–O135": 2.37}}, {"eV_higher": 1.2, "net_spin_moment_mu_B": 0, "new_bonds_angstrom": {"Se37–H221": 1.65}}, {"eV_higher": 1.25, "net_spin_moment_mu_B": 0, "new_bonds_angstrom": {"Se40–H221": 1.66}}]}}], "charges_tried_and_not_held": {"HISS": {"0": "the charge or a change of bonds went elsewhere in the stack"}, "TASK": {"0": "the charge or a change of bonds went elsewhere in the stack"}}, "agreement_of_the_functionals": {"values_of_U_of_one_sign": "1 of 1", "formation_energies_of_one_sign": "3 of 3"}, "run_times": ["r²SCAN relaxation in our DFT code (220 atoms): 133 s on 16 vCPUs (AMD EPYC).", "search of the defect's forms with the learned potential PET-MAD, 2 runs (221 atoms): 265 to 345 s each on 16 vCPUs (Intel Xeon).", "r²SCAN single point with a search for lower states in our DFT code (220 atoms): 331 s on 16 vCPUs (AMD EPYC).", "r²SCAN rough single points on the proposed forms in our DFT code, 5 runs (221 atoms): 102 to 230 s each on 16 vCPUs (AMD EPYC, Intel Xeon, Intel Xeon 6975P-C).", "r²SCAN relaxation in our DFT code, 31 runs (220 to 221 atoms): 15 to 35 s each on one H100.", "relaxations with a learned potential, and not DFT, 6 runs (221 atoms): 4 to 18 s each on one shared H100.", "r²SCAN single point with a search for lower states in our DFT code, 3 runs (221 atoms): 15 to 20 s each on one H100.", "HSE06 relaxation in our DFT code, 2 runs (220 to 440 atoms): 34 to 50 s each on one H200.", "HSE06 single point with a search for lower states in our DFT code (220 atoms): 45 s on one H200.", "HSE06 relaxation in our DFT code, 9 runs (221 to 441 atoms): 22 to 89 s each on one H100.", "HSE06 single point with a search for lower states in our DFT code, 5 runs (221 atoms): 40 to 50 s each on one H100.", "HISS single point with a search for lower states in our DFT code, 4 runs (220 to 221 atoms): 61 to 72 s each on one H100.", "TASK single point with a search for lower states in our DFT code, 3 runs (221 atoms): 15 to 20 s each on one H100.", "TASK single point with a search for lower states in our DFT code (220 atoms): 304 s on 16 vCPUs (AMD EPYC)."]}